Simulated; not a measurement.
{"formula": "KV5Te8", "space_group": "C2/m", "property": "Bader charges", "method": {"name": "r²SCAN+rVV10, with Bader's analysis of the density", "program": "our DFT code", "known_error": "In our tests on over 100 crystals, our DFT code's and VASP's mean charges of an element differed by 0.01 e in the median, and by about 0.3 e at most, in perchlorates, where our DFT code's match a calculation with all the electrons."}, "notes": ["Sites are numbered by element in the order of the structure's list, and are given only where an element's atoms differ by 0.05 e or more.", "A Bader charge is not an oxidation state: in a salt it's usually smaller, and in an alloy it also counts how the atoms share the space.", "Our own script averages the atoms' charges, and gives any maximum of the density on a bond between two like atoms of a non-metal or metalloid to those atoms.", "Electrons between the atoms, as in an electride, count as an atom's unless the density has a maximum there.", "The values leave out spin–orbit coupling.", "The remaining notes are on the crystal's structure and ground state.", "r²SCAN+rVV10 can give a metal moments that are too large, or that the real one lacks, and can choose the wrong order.", "r²SCAN's large moments on V made several metals' volumes over 5% too large in our tests."], "structure": {"cell": {"a": 19.941, "b": 3.936, "c": 9.685, "beta": 103.83}, "sites": [["K", "2a", 0, 0, 0], ["V", "2d", 0, 0.5, 0.5], ["V", "4i", 0.1516, 0, 0.4968], ["V", "4i", 0.2052, 0, 0.8322], ["Te", "4i", 0.0693, 0, 0.6769], ["Te", "4i", 0.2595, 0, 0.3479], ["Te", "4i", 0.3352, 0, 0.0057], ["Te", "4i", 0.4123, 0, 0.6798]], "relaxed_in": "r²SCAN+rVV10", "starting_structure": "a calculated one, made by putting other elements into a structure from the Materials Project or the Crystallography Open Database and relaxing it with the learned potential PET-OMat"}, "values": {"mean_charges_e": {"K": 0.82, "V": 1.15, "Te": -0.82}, "charges_of_unlike_sites_e": {"Te1": -0.83, "Te2": -0.84, "Te3": -0.82, "Te4": -0.79}, "mean_basin_volumes_Å3": {"K": 23.2, "V": 12.0, "Te": 35.7}}, "ground_state": {"method": "r²SCAN+rVV10", "program": "our DFT code", "energy_above_hull_meV_per_atom": 9, "magnetic_order": "ferromagnetic"}, "run_times": {"this_property": ["Our DFT code, r²SCAN+rVV10 single point with Bader charges (14 atoms, 480 k-points, spin-polarised): 2.5 min on 16 vCPUs (Intel Xeon)."]}}